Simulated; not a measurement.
{"formula": "Zr3NiPdAuAl3", "space_group": "P-6", "property": "Mössbauer parameters", "of": {"nucleus": "197Au"}, "method": {"name": "r²SCAN", "program": "dft", "known_error": "Those of linear gold(I) were 11 to 38% too small, and those of square-planar gold(III) up to 1.9 mm/s off, most of all where the measured one is near zero."}, "notes": ["Spin–orbit coupling is left out, which can move the gradients at and beside Au. In our tests it moved some heavy elements' by next to nothing, and Bi's in Bi₂Se₃ by over half.", "The line was fitted to shifts from −1.47 to +2.45 mm/s, so one outside that range may be further off."], "values": {"sites": {"Au": {"isomer_shift_mm_per_s": null, "quadrupole_splitting_mm_per_s": -1.02, "Vzz_1e21_V_per_m2": -9.62, "asymmetry": 0, "Vzz_axis": "along c"}}}, "structure": {"cell": {"a": 6.764, "c": 3.947}, "sites": [["Zr", "3j", 0.0062, 0.4039, 0], ["Ni", "1a", 0, 0, 0], ["Pd", "1d", "1/3", "2/3", 0.5], ["Au", "1f", "2/3", "1/3", 0.5], ["Al", "3k", 0.2359, 0.2379, 0.5]], "relaxed_in": "r²SCAN", "starting_structure": "a calculated one from the Open Quantum Materials Database"}, "ground_state": {"method": "r²SCAN", "program": "dft", "energy_above_hull_meV_per_atom": 16, "magnetic_order": "none"}, "notes_on_the_results": {"notes": ["The parameters are for atoms at rest. Velocities are for the γ ray of 77.3 keV. The splitting has the sign of eQVzz, for the ground level's tabulated quadrupole moment Q of +547 mb (Stone, IAEA, INDC(NDS)-0833, 2021).", "At Au the isomer shift comes out as +6.10 mm/s.", "By Löwdin's projections in the DFT code, Au's d orbitals hold 9.45 electrons, and dxy + dx²−y² − (dxz + dyz)/2 − dz² is 0.00, with z along the axis of Vzz. These counts move charge from anions to cations, so they compare only between sites with like neighbours, and to about 0.03 electron. A positive imbalance makes Vzz more positive, but uneven p orbitals, which aren't counted, often outweigh it.", "The isomer shift is against a source in Pt, from the density at the nucleus by a straight line that is fitted to the measured shifts of 12 sites. It misses those by nearly a fifth of their range, so the shift isn't given as a value."]}, "run_times": {"this_property": ["r²SCAN single point with electric field gradients (9 atoms, 3,024 k-points): 4.0 min on 4 vCPUs (Intel Xeon).", "r²SCAN single point with electric field gradients on a coarser k-mesh as a check (9 atoms, 1,600 k-points): 51 s on 4 vCPUs (Intel Xeon).", "r²SCAN single point (9 atoms, 832 k-points): 32 s on 4 vCPUs (AMD EPYC).", "Together these used 21 vCPU-minutes."]}}